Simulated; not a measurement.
{"formula": "Pt5SiBi", "space_group": "P4/mmm", "property": "Bader charges", "method": {"name": "r²SCAN, with Bader's analysis of the density", "program": "our DFT code", "known_error": "In our tests on over 100 crystals, our DFT code's and VASP's mean charges of an element differed by 0.01 e in the median, and by about 0.3 e at most, in perchlorates, where our DFT code's match a calculation with all the electrons."}, "notes": ["Sites are numbered by element in the order of the structure's list, and are given only where an element's atoms differ by 0.05 e or more.", "A Bader charge is not an oxidation state: in a salt it's usually smaller, and in an alloy it also counts how the atoms share the space.", "Our own script averages the atoms' charges, and gives any maximum of the density on a bond between two like atoms of a non-metal or metalloid to those atoms.", "Electrons between the atoms, as in an electride, count as an atom's unless the density has a maximum there.", "The values leave out spin–orbit coupling."], "structure": {"cell": {"a": 3.988, "c": 7.38}, "sites": [["Pt", "1a", 0, 0, 0], ["Pt", "4i", 0, 0.5, 0.3065], ["Si", "1b", 0, 0, 0.5], ["Bi", "1c", 0.5, 0.5, 0]], "relaxed_in": "r²SCAN", "starting_structure": "a calculated one from the Alexandria database"}, "values": {"mean_charges_e": {"Pt": -0.54, "Si": 1.72, "Bi": 1.0}, "charges_of_unlike_sites_e": {"Pt1": -0.47, "Pt2": -0.56}, "mean_basin_volumes_Å3": {"Pt": 18.6, "Si": 7.1, "Bi": 17.1}}, "ground_state": {"method": "r²SCAN", "program": "our DFT code", "energy_above_hull_meV_per_atom": 72, "magnetic_order": "none"}, "run_times": {"this_property": ["Our DFT code, r²SCAN single point with Bader charges (7 atoms, 810 k-points): 34 s on 4 vCPUs (AMD EPYC)."]}}